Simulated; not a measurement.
{"material": "amorphous SiO₂/largely crystalline HfO₂ with an oxide layer of 50% Ge and 50% Rb, at 3.6×10¹⁴ cations/cm²", "family": "thinner and thicker dipole layers between amorphous silica and largely crystalline hafnia", "design": {"dopant": "Rb", "codopant": "Ge", "share": 50, "cations": 4}, "added_cations_1e14_per_cm2": {"Ge": 1.81, "Rb": 1.81}, "method": "Learned potentials made this structure. NEP89 quenched the two films, and PET-MAD relaxed them, and then, with every mass set to 25 u, melted the middle of the stack at 5000 K, held it at 3200 K for 4.5 ps, cooled it to 1400 K in 9 ps and then to 100 K, and relaxed it. r²SCAN at 500 eV (PAW, Γ point, dipole correction) then relaxed it for up to 12 steps, towards 0.12 eV/Å. Atoms tagged 0 stayed where the potentials put them, and those tagged 2 moved as one body. The undoped stacks' and crystalline oxides' values were calculated beforehand in the DFT code, with the same PAW files. A threshold shift is the vacuum step of a blank, which is the same stack with a layer of HfO₂, less this stack's. The blank's layer has as many cations as this one. What HSE06 adds to the blank is taken from a blank with eight. No cell was tested for whether bonds still join the silica to the hafnia.", "check_against_measurements": "At this dose the method failed its check. With La, Al and Y, mean shifts from the blank were 0.165 V off, where predicting no shift gives 0.166, though the three came out in the measured order. From the stack with no layer, which wasn't the check's zero, they were 0.05 V off. The measured values were interpolated or scaled from other doses, and the other elements and quantities are unchecked at this one. No measured shift was compared for Ge. No measured shift was compared for Rb.", "limits": "There is no silicon channel, gate metal or fixed charge, and the layer was put at the interface by hand. The potentials have no explicit long-range electrostatics. PET-MAD's energies favour large dipoles more than r²SCAN's do, so it probably exaggerates differences between layers. The slab's free faces can set its gap. The melt's height is fixed by an assumed volume for each oxide, which the added thickness mostly repeats.", "note": "This is one small glass. Its step scatters from glass to glass by 0.6 to 1.2 V, depending on the layer, so only the mean of many is a prediction. A state's shares are as the DFT code divides it among the atoms, and another division would give other shares.", "zero_of_the_shifts": "The blank only adds HfO₂ to HfO₂, which should shift nothing, yet its vacuum step lies 0.21 ± 0.05 V from that of the stack with no layer, for an unknown cause. So the zero of these shifts is unsure by about that much, and those from the blank were mostly more negative than the measured ones.", "threshold_shift_of_all_cells_V": {"mean": -0.811, "standard_error": 0.086, "cells": 125, "mean_from_the_stack_with_no_layer": -0.596}, "r2SCAN": {"vacuum_step_hafnia_less_silica_eV": -0.3, "slab_gap_eV": 4.072, "highest_filled_state_shares": {"O": 0.95, "Si": 0.0, "Hf": 0.05, "Rb": 0.0, "Ge": 0.0}, "lowest_empty_state_shares": {"O": 0.59, "Si": 0.12, "Hf": 0.04, "Rb": 0.03, "Ge": 0.22}, "threshold_shift_V": -0.688, "largest_force_left_eV_per_angstrom": 0.088, "dopants": {"Ge": {"effective_coordination_number": 4.29, "oxygen_bond_angstrom": 1.807, "share_of_its_oxygens_on_Si": 0.5, "share_of_its_oxygens_on_Hf": 0.5}, "Rb": {"effective_coordination_number": 6.61, "oxygen_bond_angstrom": 3.009, "share_of_its_oxygens_on_Si": 0.5, "share_of_its_oxygens_on_Hf": 0.56}}, "Si_O_Si_bridges": 44, "oxygens_on_one_Si": 7, "O_O_bonds": 0}, "structure_from_the_learned_potentials": {"cell_angstrom": [10.5, 10.5, 28.0], "elements": "O O O O O O Si O O O O Si O Si O O O O O O Si Si O O O Si O O Si Si O O Si O O O Si Si O O O Si O Si O Si O O O O O Si Si Si O O Si Si O Si O Si O Si O O O Si O O O Si O O O Hf O O O Hf Hf Hf O O O Hf Hf O O O O O O O O O O O Hf O O Hf O Hf O Hf O O Hf Hf O O Hf O O Hf Hf Hf O O O O O Hf Hf Hf O O O O O O Hf O O O Hf Hf O O Hf Hf O O O Rb O Ge O Ge O O Rb", "tags": "100011010110110101000100011010111101001101001011100110001101101100100010121122221211212212122221111112212112212121122112222121111212211211122212111111111", "positions_angstrom": [[0.028, 5.163, 12.678], [0.661, 9.747, 8.3], [6.392, 0.08, 6.035], [7.056, 6.276, 7.924], [9.056, 1.87, 11.979], [6.556, 4.743, 9.928], [3.548, 4.322, 8.546], [0.247, 0.315, 12.994], [1.014, 5.761, 5.677], [1.847, 9.225, 10.859], [7.931, 10.325, 15.04], [2.032, 4.522, 5.976], [3.113, 7.097, 11.65], [5.809, 8.549, 9.537], [0.21, 8.219, 6.182], [8.39, 2.23, 9.583], [8.786, 9.761, 7.024], [3.567, 5.372, 9.73], [6.623, 9.384, 8.449], [3.448, 2.837, 9.194], [7.683, 5.137, 8.855], [7.029, 9.768, 12.013], [4.848, 4.446, 7.577], [6.923, 8.059, 6.099], [3.56, 4.6, 5.324], [10.399, 5.925, 9.614], [4.982, 5.12, 11.958], [0.083, 6.417, 8.088], [1.536, 10.218, 9.604], [8.781, 2.547, 8.049], [4.479, 7.885, 9.256], [2.511, 4.609, 12.009], [1.634, 7.757, 11.522], [6.586, 7.686, 14.169], [0.452, 0.403, 5.921], [0.974, 2.686, 12.129], [10.4, 6.648, 6.478], [6.131, 1.59, 6.602], [0.532, 4.506, 10.17], [9.125, 7.057, 13.893], [1.228, 3.154, 5.527], [0.969, 4.254, 11.74], [7.602, 1.926, 7.161], [0.953, 1.858, 6.488], [0.619, 7.05, 10.496], [5.069, 4.354, 5.97], [8.802, 5.834, 9.833], [6.945, 0.611, 11.07], [6.851, 3.138, 11.782], [2.431, 1.623, 7.097], [10.278, 2.245, 7.542], [0.091, 1.378, 11.805], [7.758, 1.996, 11.046], [3.51, 1.493, 8.289], [5.62, 2.829, 5.65], [5.017, 1.381, 7.756], [7.61, 6.44, 13.955], [6.492, 4.731, 11.561], [8.871, 6.285, 5.992], [3.582, 5.59, 11.318], [0.622, 0.868, 10.344], [7.275, 6.494, 6.333], [7.391, 5.677, 12.491], [0.118, 6.425, 13.74], [2.263, 4.556, 7.588], [8.531, 4.134, 7.917], [6.554, 8.595, 10.96], [10.399, 9.663, 6.854], [6.222, 5.468, 5.578], [3.064, 0.186, 9.099], [0.971, 7.651, 13.002], [7.186, 9.444, 6.914], [9.715, 9.575, 17.805], [4.126, 10.193, 22.664], [6.638, 8.966, 16.661], [9.234, 7.846, 18.6], [9.362, 2.546, 20.662], [7.622, 7.753, 22.618], [7.628, 10.196, 22.667], [5.873, 3.794, 22.246], [5.864, 2.666, 18.494], [7.624, 1.135, 21.141], [9.445, 4.173, 16.89], [7.673, 1.374, 19.013], [4.123, 2.5, 22.614], [0.587, 0.312, 16.987], [4.128, 6.38, 21.14], [9.375, 0.016, 20.853], [0.71, 5.893, 15.114], [4.122, 4.943, 22.672], [2.391, 1.441, 16.816], [2.368, 2.54, 20.661], [0.628, 4.94, 22.676], [9.37, 7.794, 20.661], [5.877, 0.017, 20.849], [7.597, 3.85, 18.615], [0.64, 3.993, 18.734], [5.82, 6.46, 17.064], [2.331, 2.79, 18.483], [7.595, 6.551, 18.987], [0.647, 6.908, 18.884], [5.877, 9.045, 22.239], [5.871, 2.543, 20.658], [4.146, 5.231, 17.42], [7.623, 4.945, 22.676], [9.411, 2.846, 18.473], [2.553, 6.625, 17.054], [0.618, 2.498, 22.617], [9.372, 3.795, 22.251], [5.967, 7.902, 18.456], [5.876, 5.264, 20.856], [4.052, 1.358, 18.929], [7.625, 6.383, 21.146], [4.179, 6.603, 19.041], [7.493, 5.316, 15.086], [2.379, 9.042, 22.239], [0.629, 6.377, 21.144], [7.8, 0.05, 17.437], [4.114, 3.872, 18.881], [2.384, 7.789, 20.654], [7.617, 2.502, 22.619], [4.132, 7.751, 22.612], [9.376, 5.268, 20.864], [2.549, 7.892, 18.529], [4.125, 1.131, 21.139], [0.638, 5.43, 17.074], [2.06, 9.508, 17.48], [7.547, 9.126, 18.903], [0.643, 1.4, 18.886], [0.633, 7.748, 22.611], [8.539, 9.474, 12.551], [2.376, 5.262, 20.854], [9.376, 9.046, 22.244], [0.089, 9.86, 15.27], [5.93, 1.103, 17.125], [0.626, 10.189, 22.67], [7.624, 5.298, 17.123], [3.987, 0.147, 17.175], [5.723, 3.941, 16.887], [2.373, 0.014, 20.85], [0.624, 1.13, 21.144], [2.374, 3.794, 22.246], [9.27, 6.65, 17.036], [5.878, 7.792, 20.654], [4.608, 9.933, 15.371], [3.338, 0.572, 13.011], [4.327, 9.089, 18.416], [6.23, 9.284, 14.903], [2.41, 4.164, 16.941], [9.43, 10.032, 14.009], [9.305, 1.469, 16.924], [5.992, 10.044, 13.211], [7.037, 2.607, 14.712]]}, "structure_after_r2SCAN": {"cell_angstrom": [10.5, 10.5, 28.0], "elements": "O O O O O O Si O O O O Si O Si O O O O O O Si Si O O O Si O O Si Si O O Si O O O Si Si O O O Si O Si O Si O O O O O Si Si Si O O Si Si O Si O Si O Si O O O Si O O O Si O O O Hf O O O Hf Hf Hf O O O Hf Hf O O O O O O O O O O O Hf O O Hf O Hf O Hf O O Hf Hf O O Hf O O Hf Hf Hf O O O O O Hf Hf Hf O O O O O O Hf O O O Hf Hf O O Hf Hf O O O Rb O Ge O Ge O O Rb", "tags": "100011010110110101000100011010111101001101001011100110001101101100100010121122221211212212122221111112212112212121122112222121111212211211122212111111111", "positions_angstrom": [[0.06, 5.058, 12.548], [0.661, 9.747, 8.3], [6.392, 0.08, 6.035], [7.056, 6.276, 7.924], [9.081, 1.775, 11.968], [6.574, 4.624, 9.879], [3.548, 4.322, 8.546], [0.309, 0.238, 12.997], [1.014, 5.761, 5.677], [1.871, 9.123, 10.808], [8.231, 9.82, 14.932], [2.032, 4.522, 5.976], [3.212, 7.046, 11.66], [5.844, 8.468, 9.5], [0.21, 8.219, 6.182], [8.423, 2.151, 9.563], [8.786, 9.761, 7.024], [3.628, 5.388, 9.706], [6.623, 9.384, 8.449], [3.448, 2.837, 9.194], [7.683, 5.137, 8.855], [7.25, 9.489, 11.916], [4.848, 4.446, 7.577], [6.923, 8.059, 6.099], [3.56, 4.6, 5.324], [10.414, 5.839, 9.585], [5.045, 5.016, 11.933], [0.083, 6.417, 8.088], [1.56, 10.172, 9.599], [8.781, 2.547, 8.049], [4.463, 7.912, 9.241], [2.538, 4.552, 11.902], [1.71, 7.646, 11.464], [6.684, 7.213, 14.017], [0.452, 0.403, 5.921], [1.008, 2.606, 12.084], [10.4, 6.648, 6.478], [6.131, 1.59, 6.602], [0.531, 4.387, 10.068], [9.256, 6.833, 13.882], [1.228, 3.154, 5.527], [1.01, 4.146, 11.634], [7.602, 1.926, 7.161], [0.953, 1.858, 6.488], [0.728, 6.9, 10.456], [5.069, 4.354, 5.97], [8.816, 5.818, 9.824], [7.114, 0.36, 11.015], [6.773, 2.894, 11.671], [2.431, 1.623, 7.097], [10.278, 2.245, 7.542], [0.124, 1.297, 11.813], [7.796, 1.812, 11.005], [3.51, 1.493, 8.289], [5.62, 2.829, 5.65], [5.017, 1.381, 7.756], [7.804, 6.056, 13.845], [6.517, 4.514, 11.505], [8.871, 6.285, 5.992], [3.656, 5.532, 11.304], [0.622, 0.778, 10.35], [7.275, 6.494, 6.333], [7.563, 5.357, 12.364], [0.261, 6.234, 13.675], [2.263, 4.556, 7.588], [8.531, 4.134, 7.917], [6.699, 8.355, 10.857], [10.399, 9.663, 6.854], [6.222, 5.468, 5.578], [3.064, 0.186, 9.099], [1.038, 7.526, 12.941], [7.186, 9.444, 6.914], [10.065, 9.009, 17.57], [4.488, 9.612, 22.44], [6.959, 8.421, 16.494], [9.585, 7.294, 18.391], [9.725, 1.965, 20.439], [7.985, 7.171, 22.395], [7.99, 9.614, 22.443], [6.236, 3.212, 22.023], [6.222, 2.102, 18.274], [7.987, 0.554, 20.918], [9.805, 3.628, 16.662], [8.037, 0.819, 18.793], [4.486, 1.919, 22.39], [0.93, -0.245, 16.781], [4.491, 5.799, 20.917], [9.738, -0.565, 20.629], [0.975, 5.602, 14.939], [4.485, 4.362, 22.448], [2.738, 0.883, 16.6], [2.731, 1.958, 20.438], [0.991, 4.358, 22.453], [9.733, 7.212, 20.437], [6.24, -0.564, 20.626], [7.955, 3.287, 18.399], [0.991, 3.443, 18.516], [6.168, 5.908, 16.857], [2.67, 2.245, 18.257], [7.947, 5.983, 18.766], [1.006, 6.325, 18.638], [6.24, 8.464, 22.015], [6.234, 1.962, 20.435], [4.5, 4.671, 17.18], [7.986, 4.363, 22.452], [9.766, 2.286, 18.253], [2.929, 6.079, 16.814], [0.981, 1.916, 22.393], [9.735, 3.213, 22.027], [6.315, 7.339, 18.259], [6.239, 4.683, 20.633], [4.403, 0.803, 18.735], [7.988, 5.802, 20.923], [4.529, 6.015, 18.814], [7.806, 4.857, 14.895], [2.741, 8.461, 22.016], [0.992, 5.796, 20.92], [8.152, -0.516, 17.244], [4.46, 3.303, 18.628], [2.747, 7.208, 20.431], [7.98, 1.92, 22.396], [4.495, 7.169, 22.388], [9.739, 4.686, 20.641], [2.908, 7.312, 18.312], [4.487, 0.55, 20.915], [0.982, 4.907, 16.864], [2.402, 8.952, 17.304], [7.911, 8.558, 18.71], [0.996, 0.839, 18.662], [0.996, 7.167, 22.387], [8.784, 9.176, 12.364], [2.739, 4.68, 20.63], [9.738, 8.465, 22.021], [0.449, 9.33, 15.029], [6.268, 0.537, 16.933], [0.989, 9.608, 22.446], [7.975, 4.752, 16.938], [4.3, -0.422, 17.054], [6.094, 3.38, 16.666], [2.736, -0.568, 20.627], [0.987, 0.548, 20.92], [2.737, 3.212, 22.023], [9.597, 6.105, 16.833], [6.24, 7.211, 20.431], [4.846, 9.309, 15.276], [3.18, -0.326, 13.338], [4.666, 8.512, 18.264], [6.48, 8.8, 14.779], [2.736, 3.616, 16.698], [9.681, 9.607, 13.876], [9.666, 0.918, 16.707], [6.265, 9.698, 13.166], [7.427, 2.112, 14.532]]}, "run_times": ["melt and quench of 2 cells with the learned potential PET-MAD, 64 runs (153 atoms): 1,929 to 5,661 s each on 4 vCPUs (AMD EPYC, Intel Xeon).", "r²SCAN relaxation, 128 runs (153 atoms): 96 to 841 s each on 16 vCPUs (AMD EPYC, Intel Xeon).", "HSE06 single point, 4 runs (153 atoms): 446 to 728 s each on 16 vCPUs (AMD EPYC, Intel Xeon)."]}